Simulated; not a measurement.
{"formula": "SrRuVO6", "space_group": "P3", "property": "magnetic ordering temperature, exchange couplings and magnons", "method": {"name": "r²SCAN fit to collinear orders' energies, with a classical Monte Carlo", "program": "The DFT code and UppASD 6.0.2", "known_error": "On insulators in our tests, it came within a quarter of the measured ordering temperature for 8 of 17, and was mostly too high."}, "notes": ["These values belong to the calculated collinear order, which may well not be the real one, and another order would have others.", "The couplings are from the energies of collinear orders, with the relaxed crystal held. 16 runs were made, in cells of up to 36 atoms. The k-meshes have 18 to 48 points.", "The model leaves out anisotropy, which can hold a collinear order against a small gain.", "The Curie–Weiss temperature is much rougher than an ordering temperature, and can have the wrong sign where couplings compete.", "A coupling's neighbours are the number of such pairs that an atom of its first site has, on average.", "With the same couplings, quantum spins S would have mean-field and Curie–Weiss temperatures (S + 1)/S times as large as these classical ones.", "The remaining notes are on the crystal's structure and ground state.", "A non-collinear magnetic order, of which none was calculated, may be lower.", "r²SCAN can choose the wrong magnetic order, or give one to a crystal that really has none."], "caution": "Some of these results are doubtful; see the notes after them.", "values": {"neel_temperature_K": null, "mean_field_temperature_K": null, "curie_weiss_temperature_K": -56, "model_keeps_the_order": false, "magnon_bandwidth_meV": null, "mean_spins_with_what_they_induce_μB": {"Ru": 3.0}, "chief_couplings": [{"pair": "Ru–Ru", "distance_Å": 5.09, "neighbours": 6, "spins": "67% opposed", "J_meV": -2.1}, {"pair": "Ru–Ru", "distance_Å": 5.35, "neighbours": 2, "spins": "half opposed", "J_meV": -0.13}, {"pair": "Ru–Ru", "distance_Å": 7.38, "neighbours": 6, "spins": "83% opposed", "J_meV": -0.26}]}, "structure": {"cell": {"a": 5.094, "c": 5.345}, "sites": [["Sr", "1a", 0, 0, 0], ["Ru", "1b", "1/3", "2/3", 0.4649], ["V", "1c", "2/3", "1/3", 0.528], ["O", "3d", 0.3787, 0.3682, 0.6847], ["O", "3d", 0.3909, 0.0095, 0.2877]], "relaxed_in": "r²SCAN", "starting_structure": "a calculated one from the Alexandria database"}, "ground_state": {"method": "r²SCAN", "program": "dft", "energy_above_hull_meV_per_atom": 63, "magnetic_order": "antiferromagnetic"}, "notes_on_the_results": {"notes": ["They are fitted to E = −Σ J e·e over pairs of unit vectors, so a positive J favours parallel spins. There are 5 couplings, out to 8.8 Å, which take in those of longer bonds. Of the couplings, 2 are too small to tell from none, and taken as none. The fit misses the energies by 0.04 meV per spin, where those energies span 9.9 meV per spin.", "All of one atom's couplings add up to: Ru +5.24 meV. In such a sum each counts as positive where it favours this order. In the model, parallel spins lie 9.8 meV per spin above this order, with the structure held.", "Cooled in UppASD, the model ends in a spiral or canted state, 1.3 meV per spin below this order. That gain is 32.3% of the cooled state's energy. In that state the Ru–Ru pairs at 5.09 Å that are parallel in this order have a mean cosine of −0.50, and the Ru–Ru pairs at 5.09 Å that are opposed in this order have a mean cosine of −0.50.", "In a classical Monte Carlo (UppASD) the cooled state orders at 17 K, against 30 K in mean field. Since that state isn't the collinear order that was calculated, neither of its temperatures is given as a value.", "The remaining notes are on the crystal's structure and ground state.", "Without a U, the gap in r²SCAN of a compound with moments on an open d shell can be several times too narrow.", "The ground state leaves out spin–orbit coupling, which is strong on Ru, and can change or remove the moments, and with them the order and any gap."]}, "run_times": {"this_property": ["r²SCAN single point, 14 runs (spin-polarised): from 10 s (18 atoms, 36 k-points) to 30 s (36 atoms, 30 k-points) on 16 vCPUs (AMD EPYC), summing to 4.2 min.", "r²SCAN single point, 2 runs (18 atoms, 48 k-points, spin-polarised): 18 to 21 s each on 4 vCPUs (AMD EPYC).", "UppASD, classical Heisenberg Monte Carlo temperature scan with the model's ground state (4 spins and 28 couplings per cell, supercells of some thousands of spins): 43 s on 16 vCPUs (AMD EPYC).", "Together these used 80 vCPU-minutes."]}}